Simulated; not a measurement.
{"step": "CH3NHC* → CH3NC* + H*", "face": "Co(0001)", "about": "Part of a network of reactions for the thermal atomic layer deposition of Co on itself. The slab was cut from the crystal at rev-vdW-DF2's lattice (a = 2.478, c = 4.003 Å), and is 6.0 Å thick, with its lowest 50% of atoms held. It's a magnet in rev-vdW-DF2, with up to 1.7 μB on an atom, and the learned potentials that proposed its structures take no spin. In rev-vdW-DF2's tests of this slab with Cl, CO and an adatom, a finer k-mesh than the energies' moved an energy of adsorption by up to 0.02 eV (1.2%), a wider cell (where the site was the same) by 0.01 eV (0.7%), and more held layers by 0.02 eV (0.9%), where the percentages are of those energies' mean size. r²SCAN+rVV10 makes the clean slab a stronger magnet than rev-vdW-DF2 does (1.80 μB an atom against 1.67), and can stand apart on it: counted from CH₄ and H₂, it puts a C atom 0.67 eV higher, against at most 0.13 on the pure metals without spin.", "method": "Plane-wave PAW DFT in our DFT code. rev-vdW-DF2 made the structures and vibrations, from starts that learned potentials proposed, and r²SCAN+rVV10, optB88-vdW and RPBE are single points on those structures. optB88-vdW is close kin to rev-vdW-DF2, so their agreement shows little, and RPBE has no dispersion, so it binds large fragments too weakly. A star marks what is adsorbed. Each fragment is alone in its cell on a clean face, where a film that grows is crowded and rough. Energies are electronic, with no zero-point energy unless they say so. The slab is Co64, with its lowest 32 atoms held, in a cell of 0.85 nm² by 22.5 Å, with a dipole correction. Its k-mesh is 2×2 shifted for structures and 3×3 shifted for energies, which are extrapolated from a Gaussian smearing of 0.2 eV. Each energy had a search for lower electronic states. rev-vdW-DF2's also tested for a magnet, and the other methods have spin only where it found one. Wavenumbers are with the slab held still, so by the reduced mass the stretch of a bond to one of its atoms is too low, by up to about half where that atom is much the lighter. Reactants and products are each at their lowest found, and apart, from runs that aren't among those timed here. Atoms count as bonded within 1.22 times the sum of their covalent radii plus 0.1 Å, and hollows of different stacking aren't told apart.", "search": "The learned potential PET-MAD began 18 scans and 40 guesses with the bonds half made, and refined the lowest, which it also tried at 24 other places. Another learned potential climbed from 32 copies of the lowest tops. DFT tried 2 of the lowest paths, and a lower one may exist. Moves between sites and conformers are taken to be faster than the step. One calculator jumped between all these structures, which is the likely cause of any warning on its trajectory's energy.", "known_errors": ["Against 15 barriers of small molecules on Ru, Rh, Ir and NiAl, derived from measurements (three are those of functionals that match molecular beams, one of them RPBE), the mean absolute error was 0.41 eV (46% of the mean size) in rev-vdW-DF2, 0.50 (55%) in r²SCAN+rVV10, 0.35 (39%) in optB88-vdW and 0.16 (18%) in RPBE. On average rev-vdW-DF2 put the 7 from the gas 0.56 eV (77%) too low, the 5 splittings on the surface 0.29 eV (31%) too low and the 3 recombinations 0.28 eV (22%) too high. In rev-vdW-DF2, 29 differences between them of over 0.2 eV (0.87 on average) were 58% off, and 86% had the right sign. So rev-vdW-DF2 missed our pass mark (0.2 eV and 25%, with differences under 50% off and 85% right in sign). RPBE met it. Trends between faces are barely tested. No measured case had a halogen, a precursor or a large ligand, or was on Mo or a silicide.", "A random 162 steps were searched again on PET-MAD alone, about three times as hard and from another seed. In rev-vdW-DF2 its top was over 0.1 eV lower (about 14% of a typical barrier) in 24, and that much higher in 11. Only 10 of the lower ones were converged saddles that lead to the products, and those were at most 0.5 eV lower.", "As a test of the program alone, VASP made r²SCAN+rVV10 single points on the same structures for 1099 steps of smaller fragments without spin. Its barriers differed from our DFT code's by a mean 0.004 eV (0.6% of their mean size), and by at most 0.03."], "outcome": "The top is a saddle that was converged on DFT's forces, with a negative curvature along its mode. DFT relaxations from its two sides gave the structures before and after it. Those could stop at 0.05 eV/Å, so either may be a shelf and no true minimum.", "top_above_the_reactants_eV": {"rev-vdW-DF2": 1.15, "r²SCAN+rVV10": 1.14, "optB88-vdW": 1.21, "RPBE": 1.34, "range": "0.20 eV, 17% of their mean size (0.07 eV without RPBE)"}, "reaction_energy_eV": {"rev-vdW-DF2": 0.12, "r²SCAN+rVV10": -0.02, "optB88-vdW": 0.11, "RPBE": 0.09, "range": "0.14 eV, of values near zero (0.14 eV without RPBE)", "signs": "too near zero to tell"}, "rates": {"about": "By transition-state theory, at kT/h over the highest in free energy of the top and the two sides, with no tunnelling, diffusion or count of equivalent paths. Where two fragments meet, a constant is per site, and is to be multiplied by both coverages. The adsorbate's atoms vibrate harmonically on a rigid slab, with imaginary modes and those under 50 cm⁻¹ raised to that, which understates the entropy of what is loosely bound.", "°C": [200, 300, 400], "forward": {"rev-vdW-DF2_zero_point_change_to_the_top_eV": -0.19, "rev-vdW-DF2_prefactor_over_the_top_at_300_°C_per_s": "1.7e+12", "log10_rate_constant_per_s": {"rev-vdW-DF2": [2.0, 3.8, 5.1], "r²SCAN+rVV10": [2.1, 3.9, 5.2], "optB88-vdW": [1.4, 3.3, 4.7], "RPBE": [-0.1, 2.1, 3.7], "range": [2.2, 1.8, 1.5], "range_without_RPBE": [0.7, 0.6, 0.5]}}, "backward": {"rev-vdW-DF2_zero_point_change_to_the_top_eV": -0.03, "rev-vdW-DF2_prefactor_over_the_top_at_300_°C_per_s": "7.2e+11", "log10_rate_constant_per_s": {"rev-vdW-DF2": [1.1, 3.0, 4.3], "r²SCAN+rVV10": [-0.2, 1.9, 3.4], "optB88-vdW": [0.4, 2.4, 3.9], "RPBE": [-1.1, 1.1, 2.7], "range": [2.2, 1.9, 1.6], "range_without_RPBE": [1.3, 1.1, 0.9]}}}, "in_rev-vdW-DF2": {"apart": {"CH3NHC*": "C to 3 Co", "CH3NC*": "C to 3 Co", "H*": "H to 3 Co"}, "along_the_path": {"before": {"eV_against_the_top_on_the_structures_mesh": -1.14, "parting_N2–H3_Å": 1.02, "bonded": "C to 3 Co"}, "top": {"eV_against_the_top_on_the_structures_mesh": 0.0, "parting_N2–H3_Å": 1.44, "bonded": "C to 3 Co; N to 1 Co; H to 1 Co"}, "after": {"eV_against_the_top_on_the_structures_mesh": -0.93, "parting_N2–H3_Å": 3.1, "bonded": "C to 3 Co; H to 3 Co"}}, "at_the_top": {"bonds_to_the_slab_Å": {"C1–Co(s)": [1.87, 1.88, 1.96], "N2–Co(s)": [2.17], "H3–Co(s)": [1.68]}, "own_bonds_Å": {"C1–N2": 1.32, "N2–C4": 1.47, "C4–H5": 1.1, "C4–H6": 1.1, "C4–H7": 1.1}, "bader_charge_e": -0.51, "bader_charges_e": {"C1": 0.08, "N2": -1.06, "H3": 0.06, "C4": 0.32, "H5": 0.04, "H6": 0.02, "H7": 0.03}, "work_function_eV": {"clean": 5.21, "with_it": 4.6}, "d_band_centre_of_the_bonded_atoms_when_clean_eV": -1.39, "moment_of_the_cell_μB": {"clean": 106.89, "with_it": 104.96}, "largest_move_of_a_slab_atom_Å": 0.09, "wavenumbers_cm-1": "1323i 91 114 147 243 273 335 415 552 578 921 1064 1100 1324 1346 1411 1421 1431 2896 2987 3028", "structure_Å": "C1 0.00 0.00 1.25; N2 -0.16 0.98 2.12; H3 -0.82 2.04 1.39; C4 0.86 1.40 3.08; H5 0.72 0.81 4.00; H6 1.88 1.25 2.69; H7 0.70 2.46 3.31; Co(s) 1.28 -0.70 0.08; Co(s) 0.02 1.53 0.03; Co(s) -1.26 -0.71 0.05"}}, "run_times": ["a search for a fragment's poses with the learned potential PET-MAD (71 atoms): 325 s on 16 vCPUs (AMD EPYC).", "a search for a step's saddles with the learned potential PET-MAD (71 atoms): 981 s on 16 vCPUs (Intel Xeon).", "rev-vdW-DF2 search for a saddle and its ends in our DFT code, with the learned potential PET-MAD choosing the steps (71 atoms): 1,039 s on 16 vCPUs (Intel Xeon).", "rev-vdW-DF2 relaxation of a slab in our DFT code (64 atoms): 82 s on 16 vCPUs (Intel Xeon).", "rev-vdW-DF2 single point on a slab in our DFT code, with a search for lower electronic states, 3 runs (64 to 71 atoms): 138 to 294 s each on 16 vCPUs (AMD EPYC, Intel Xeon).", "r²SCAN+rVV10 single point on a slab in our DFT code, with a search for lower electronic states, 2 runs (64 to 71 atoms): 241 to 416 s each on 16 vCPUs (AMD EPYC, Intel Xeon).", "optB88-vdW single point on a slab in our DFT code, with a search for lower electronic states, 2 runs (64 to 71 atoms): 185 to 277 s each on 16 vCPUs (AMD EPYC, Intel Xeon).", "RPBE single point on a slab in our DFT code, with a search for lower electronic states, 2 runs (64 to 71 atoms): 124 to 128 s each on 16 vCPUs (AMD EPYC).", "searches for saddles and their ends with a learned potential, and not DFT (71 atoms): 34 s on one shared H100.", "rev-vdW-DF2 force constants of an adsorbate by finite differences in our DFT code, 2 runs (71 atoms): 310 to 659 s each on 16 vCPUs (AMD EPYC)."]}